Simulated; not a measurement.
{"formula": "Nb2Au", "space_group": "I4/mmm", "property": "plasma frequency and Fermi velocity", "method": {"name": "r²SCAN", "program": "The DFT code and BoltzTraP2 26.3.1", "known_error": "In our tests on 28 metals, its plasma frequencies missed the measured ones by 13% in the median and were mostly too high, most of all in the magnets Fe and FeSn, at 1.7 and 2.6 times the measured."}, "notes": ["BoltzTraP2 interpolated the bands from 335 irreducible k-points. The sums over the Fermi surface are at 300 K, without spin–orbit coupling. The plasma frequency is Drude's, unscreened. All electrons are taken to have one mean free path λ, which isn't calculated. Correlations that make electrons heavier are left out."], "structure": {"cell": {"a": 2.806, "c": 13.444}, "sites": [["Nb", "4e", 0, 0, 0.3356], ["Au", "2a", 0, 0, 0]], "relaxed_in": "r²SCAN", "starting_structure": "a calculated one from the Alexandria database"}, "values": {"plasma_frequency_eV": 6.08, "rms_fermi_velocity_1e5_m_per_s": 6.64, "resistivity_times_mean_free_path_1e-16_ohm_m2": 9.42, "lowest_plasma_frequency_eV": 5.59, "highest_plasma_frequency_eV": 6.31, "resistivity_times_mean_free_path_along_best_axis_1e-16_ohm_m2": 8.21, "resistivity_times_mean_free_path_along_worst_axis_1e-16_ohm_m2": 13.4}, "ground_state": {"method": "r²SCAN", "program": "dft", "energy_above_hull_meV_per_atom": 22, "magnetic_order": "none"}, "notes_on_the_results": {"notes": ["The plasma frequency is 6.31 eV in the ab plane and 5.59 along c, with a root mean square of 6.08. On their own k-mesh, these sums have 0.57 states per eV and atom at the Fermi level.", "The resistivity times λ is 8.21 × 10⁻¹⁶ Ω m² in the ab plane and 13.4 along c, with a harmonic mean of 9.42.", "The remaining notes are on the crystal's structure and ground state.", "Another structure of this formula, one from Alexandria in space group Fmmm, lies 13 meV per atom below the crystal."]}, "run_times": {"this_property": ["r²SCAN single point with band energies, 3 runs (3 atoms, 800 k-points): from 8 s (bands at 157 k-points) to 14 s (bands at 335 k-points) on 4 vCPUs (Intel Xeon), summing to 34 s.", "BoltzTraP2, band interpolation and Boltzmann transport, 2 runs (3 atoms, 3 bands): 8 s (157 irreducible k-points) and 10 s (335 irreducible k-points) on 4 vCPUs (AMD EPYC).", "Together these used 3.5 vCPU-minutes."]}}